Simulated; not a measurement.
{"formula": "Be", "space_group": "P6_3/mmc", "property": "the optical frequencies, with the atoms that move in each", "method": {"name": "lattice dynamics at Γ, starting from the crystal as relaxed in PBE", "program": "our DFT code", "run_in": "PBE", "as_run": ["Our DFT code calculated the vibrations at Γ by perturbation theory in PBE, for the relaxed crystal."], "in_general": "The harmonic frequencies at the zone centre of the primitive cell are calculated in the ground state's own method and magnetic order, for a metal or an insulator. They leave out the longitudinal shift, anharmonicity and the rest of the zone, so they can't show that a crystal is stable. Against 15 or more crystals' measurements, r²SCAN's and HSE06's highest frequency was typically 2 or 3% off, more if soft. Our DFT code gives the force constants, or VASP the forces on displaced atoms, from which our own scripts take them. The scripts impose the crystal's symmetry and the acoustic sum rule, and find the modes."}, "notes": ["Our DFT code calculated the vibrations at Γ by perturbation theory in PBE, for the relaxed crystal."], "values": {"lowest_optical_vibration_at_Γ_in_cm⁻¹": 467, "highest_vibration_at_Γ_without_the_longitudinal_shift_in_cm⁻¹": 689}, "structure": {"cell": {"a": 2.262, "c": 3.569}, "sites": [["Be", "2c", "1/3", "2/3", 0.25]], "relaxed_in": "PBE", "starting_structure": "a measured one from the Crystallography Open Database"}, "notes_on_the_results": {"notes": ["Optical vibrations at Γ in cm⁻¹: 467 (×2), 689.", "The root mean square of all the frequencies at Γ, with the three acoustic ones as zero, is 390 cm⁻¹."]}, "run_times": {"this_calculation": ["Our DFT code, PBE DFPT Γ-point phonons with their ground state (2 atoms, 15,138 k-points): 5 s on 16 vCPUs (AMD EPYC)."]}}